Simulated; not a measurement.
{"formula": "LiSr4Tm3Se8", "space_group": "R-3m", "property": "phonon-limited electrical resistivity", "method": {"name": "Harmonic phonons and their coupling to the electrons by linear response in r²SCAN, without spin–orbit coupling, and then the Boltzmann equation, whose result our own script scales to the converged plasma energy", "program": "our DFT code", "known_error": "In our tests it gave 0.35 to 1.6 times the measured resistivities of 37 compounds, and typically 0.85 times, but no crystal in those tests has 4f moments."}, "notes": ["The mesh of phonons stands for a supercell 12 Å wide. The electrons' smearing of 0.4 eV, with which the phonons were calculated, can hide a weak charge-density wave.", "The resistivity that is given without an axis is the inverse of the conductivity's mean over directions, the mean free path is a mean too, and the plasma energy a root mean square.", "The 4f moments of Tm, which would scatter the carriers too, are left out.", "In our tests on 20 superconductors, λ in r²SCAN was typically 1.5 times the value inferred from experiment.", "The remaining notes are on the crystal's structure and ground state.", "Tm is calculated as trivalent, with its 4f electrons held in the core, so their moment and levels are left out. Its PAW file is pslibrary's, regenerated with an added f projector that was set by agreement with VASP.", "Tm is really divalent in salts such as its diiodide, but is held trivalent here. This crystal's salt-forming anions can't take three electrons from each Tm, so it may really hold Tm²⁺, with another gap, volume and energy, or lie above a mixture that does."], "values": {"resistivity_300K_microohm_cm": 30, "resistivity_by_axis_300K_microohm_cm": {"a": 30, "c": 30}, "resistivity_rise_300K_percent_per_K": 0.35, "resistivity_77K_microohm_cm": 5.3, "resistivity_of_8nm_wire_along_best_of_three_axes_300K_microohm_cm": 71, "current_weighted_mean_free_path_300K_nm": 10, "drude_lifetime_300K_fs": 15, "electronic_thermal_conductivity_by_wiedemann_franz_300K_W_per_m_K": 24, "plasma_energy_eV": 3.3, "root_mean_square_fermi_speed_1e6_m_per_s": 0.69, "states_of_both_spins_at_fermi_level_per_eV_per_atom": 0.23, "electron_phonon_coupling_lambda": 0.22, "transport_electron_phonon_coupling": 0.28, "phonon_energy_below_which_half_of_the_transport_coupling_lies_meV": 14}, "structure": {"cell": {"a": 8.303, "c": 20.657}, "sites": [["Li", "3a", 0, 0, 0], ["Sr", "3b", 0, 0, 0.5], ["Sr", "9d", 0.5, 0, 0.5], ["Tm", "9e", 0.5, 0, 0], ["Se", "6c", 0, 0, 0.2581], ["Se", "18h", 0.1659, 0.8341, 0.5922]], "relaxed_in": "r²SCAN+rVV10", "starting_structure": "a calculated one from the Alexandria database"}, "ground_state": {"method": "r²SCAN+rVV10", "program": "our DFT code", "energy_above_hull_meV_per_atom": 38, "magnetic_order_without_4f_moments": "none"}, "notes_on_the_results": {"notes": ["The values aren't for the structure given, but for the one to which it relaxes again in r²SCAN without dispersion forces, where its volume is 1.5% larger.", "In μΩ cm, the resistivity is 1207 times the transport coupling, λ_tr, over the square of the plasma energy in eV, times 0.97 for how fully 300 K excites the phonons, and times 1.00 for the rest: the current favours the states that scatter least, and the bands change within kT of the Fermi level. The rise with temperature and the value at 77 K are by Ziman's formula, which at 77 K lay 10 to 80% above the full Boltzmann equation in our tests.", "The wire is a square one along the best of three directions at right angles, whose walls scatter every electron diffusely.", "The mean free path isn't scaled to the converged plasma energy, and its convergence with the mesh for the Fermi surface wasn't checked. With an eighth of the points on the mesh for the Fermi surface, the resistivity comes out 2% lower, and changes by up to 3% along single directions, and the wire's differs by 6%. The full mesh's density of states is within 3% of the converged one. The phonons' own mesh wasn't refined. The phonons were calculated directly at only some of the wavevectors that would double the primitive cell, so an instability there could be missed. They are only interpolated at q = (0, 0, 1.5) and q = (0.5, 0, 0.5) in the reciprocal axes of the cell that is given.", "The remaining notes are on the crystal's structure and ground state.", "The ground state's Fermi level lies about 0.9 eV above a gap of about 1.9 eV, with 2 electrons between them for every 16 atoms."]}, "run_times": {"this_property": ["Our DFT code, r²SCAN single point (16 atoms, 3×3×3 k-mesh): 7 s on 4 vCPUs (AMD EPYC).", "Our DFT code, r²SCAN single point (16 atoms, 6×6×6 k-mesh): 10 s on 16 vCPUs (AMD EPYC).", "Our DFT code, r²SCAN relaxation (16 atoms, 98 k-points, 7 steps): 41 s on 16 vCPUs (AMD EPYC).", "Our DFT code, r²SCAN DFPT electron–phonon coupling with its ground state, Boltzmann resistivity and Eliashberg equations (16 atoms, 108 k-points, 4-point q-mesh, 2,048-point fine k- and q-mesh): 2.8 h on 60 vCPUs (Intel Xeon).", "Together these used 167 vCPU-hours."]}}